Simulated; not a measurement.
{"formula": "Sn5O2(PO4)2", "space_group": "P-1", "property": "Bader charges", "method": {"name": "r²SCAN, with Bader's analysis of the density", "program": "our DFT code", "known_error": "In our tests on over 100 crystals, our DFT code's and VASP's mean charges of an element differed by 0.01 e in the median, and by about 0.3 e at most, in perchlorates, where our DFT code's match a calculation with all the electrons."}, "notes": ["Sites are numbered by element in the order of the structure's list, and are given only where an element's atoms differ by 0.05 e or more.", "A Bader charge is not an oxidation state: in a salt it's usually smaller, and in an alloy it also counts how the atoms share the space.", "Our own script averages the atoms' charges, and gives any maximum of the density on a bond between two like atoms of a non-metal or metalloid to those atoms.", "The values leave out spin–orbit coupling.", "The remaining notes are on the crystal's structure and ground state.", "The gap in r²SCAN is typically 20 to 30% too narrow, by our tests."], "values": {"mean_charges_e": {"Sn": 1.44, "P": 3.87, "O": -1.49}, "charges_of_unlike_sites_e": {"Sn1": 1.42, "Sn2": 1.41, "Sn3": 1.48, "Sn4": 1.46, "Sn5": 1.44, "O1": -1.32, "O2": -1.53, "O3": -1.53, "O4": -1.32, "O5": -1.54, "O6": -1.55, "O7": -1.55, "O8": -1.54, "O9": -1.54, "O10": -1.54}, "mean_basin_volumes_Å3": {"Sn": 25.8, "P": 2.8, "O": 15.7}}, "structure": {"cell": {"a": 7.209, "b": 7.233, "c": 12.994, "alpha": 88.56, "beta": 86.54, "gamma": 61.73}, "sites": [["Sn", "2i", -0.0023, 0.3064, 0.3349], ["Sn", "2i", 0.062, 0.7664, 0.3684], ["Sn", "2i", 0.1964, 0.194, 0.8819], ["Sn", "2i", 0.325, 0.6928, 0.1249], ["Sn", "2i", 0.4432, 0.7828, 0.6414], ["P", "2i", 0.0617, 0.8029, 0.8954], ["P", "2i", 0.4768, 0.2385, 0.6223], ["O", "2i", 0.061, 0.7084, 0.212], ["O", "2i", 0.0792, 0.7089, 0.0062], ["O", "2i", 0.1112, 0.6266, 0.8172], ["O", "2i", 0.1154, 0.9093, 0.6494], ["O", "2i", 0.1673, 0.025, 0.1144], ["O", "2i", 0.2232, 0.8839, 0.8808], ["O", "2i", 0.3194, 0.4737, 0.6134], ["O", "2i", 0.3473, 0.7908, 0.3051], ["O", "2i", 0.3582, 0.1197, 0.6655], ["O", "2i", 0.4105, 0.8519, 0.4824]], "relaxed_in": "r²SCAN", "starting_structure": "a calculated one from the Materials Project"}, "ground_state": {"method": "r²SCAN", "program": "our DFT code", "energy_above_hull_meV_per_atom": 0, "magnetic_order": "none"}, "notes_on_the_results": {"notes": ["The basins leave out 2% of the cell, where the density is under 0.001 electrons per bohr³."]}, "run_times": {"this_property": ["Our DFT code, r²SCAN single point with Bader charges (34 atoms, 75 k-points): 46 s on 16 vCPUs (AMD EPYC)."]}}